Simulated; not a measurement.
{"formula": "LaAlTe3", "space_group": "C2/m", "property": "Bader charges", "method": {"name": "r²SCAN+rVV10, with Bader's analysis of the density", "program": "our DFT code", "known_error": "In our tests on over 100 crystals, our DFT code's and VASP's mean charges of an element differed by 0.01 e in the median, and by about 0.3 e at most, in perchlorates, where our DFT code's match a calculation with all the electrons."}, "notes": ["A Bader charge is not an oxidation state: in a salt it's usually smaller, and in an alloy it also counts how the atoms share the space.", "Our own script averages the atoms' charges, and gives any maximum of the density on a bond between two like atoms of a non-metal or metalloid to those atoms.", "The values leave out spin–orbit coupling.", "The remaining notes are on the crystal's structure and ground state.", "Without spin–orbit coupling, a narrow gap in r²SCAN+rVV10 of a compound of Sb, Te, Hg or Tl can be too wide as well as too narrow."], "structure": {"cell": {"a": 13.844, "b": 9.915, "c": 4.786, "beta": 90.35}, "sites": [["La", "4i", 0.233, 0, 0.7628], ["Al", "4g", 0, 0.3128, 0], ["Te", "4i", 0.3976, 0, 0.2605], ["Te", "8j", 0.1415, 0.1972, 0.2606]], "relaxed_in": "r²SCAN+rVV10", "starting_structure": "a calculated one from the Alexandria database"}, "values": {"mean_charges_e": {"La": 1.75, "Al": 1.99, "Te": -1.25}, "mean_basin_volumes_Å3": {"La": 24.2, "Al": 8.5, "Te": 43.7}}, "ground_state": {"method": "r²SCAN+rVV10", "program": "our DFT code", "energy_above_hull_meV_per_atom": 68, "magnetic_order": "none"}, "run_times": {"this_property": ["Our DFT code, r²SCAN+rVV10 single point with Bader charges (10 atoms, 120 k-points): 14 s on 16 vCPUs (AMD EPYC)."]}}